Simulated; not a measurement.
{"formula": "Sr2GaTaO6", "space_group": "Fm-3m", "property": "dielectric response", "method": {"name": "r²SCAN perturbation theory, at 0 K", "program": "dft"}, "notes": ["The indices and the reflectance, at normal incidence, hold well below the gap and above the vibrations, and the polarisability is by Clausius and Mossotti's relation.", "Tensors have x along a and y in the plane of a and b, and a Born tensor is that of the atom at its site's listed position, with a row for each direction of the field.", "The listed frequencies are harmonic, at Γ and transverse, with each degenerate set given once, and a negative one is imaginary. Stability away from Γ wasn't calculated.", "The values leave out spin–orbit coupling.", "The remaining notes are on the crystal's structure and ground state.", "A measured crystal that otherwise matches it is reported with a distortion to a lower symmetry, which the calculated one lacks.", "In a wide-gap oxide of Ti, V, Nb, Ta, Mo or W, the gap in r²SCAN is typically 0 to 15% below the measured edge of absorption, by our tests.", "With spin–orbit coupling a gap in r²SCAN is usually too narrow, so it needn't be nearer the real one than the gap without."], "caution": "Some of these results are doubtful; see the notes after them.", "structure": {"cell": {"a": 7.892}, "sites": [["Sr", "8c", 0.25, 0.25, 0.25], ["Ga", "4a", 0, 0, 0], ["Ta", "4b", 0.5, 0.5, 0.5], ["O", "24e", 0.2498, 0, 0]], "relaxed_in": "r²SCAN", "starting_structure": "a calculated one from the Open Quantum Materials Database"}, "values": {"static_permittivity": null, "electronic_permittivity": 4.16, "ionic_permittivity": null, "refractive_index": 2.04, "principal_refractive_indices": [2.039, 2.039, 2.039], "birefringence": 0.0, "reflectance_below_the_gap": 0.117, "electronic_polarisability_Å3_per_formula_unit": 15.0, "static_permittivity_tensor": null, "electronic_permittivity_tensor": [[4.16, 0, 0], [0, 4.16, 0], [0, 0, 4.16]], "born_charges_e": [{"site": "Sr", "mean": 2.55}, {"site": "Ga", "mean": 4.13}, {"site": "Ta", "mean": 6.35}, {"site": "O", "mean": -2.6, "tensor": [[-4.04, 0, 0], [0, -1.88, 0], [0, 0, -1.88]]}], "infrared_active_frequencies_cm-1": [123, 247, 284, 631], "permittivity_that_each_adds": null, "other_optical_frequencies_cm-1": [-95, 128, 250, 434, 585, 870], "highest_polar_longitudinal_frequency_cm-1": 767}, "ground_state": {"method": "r²SCAN", "program": "dft", "energy_above_hull_meV_per_atom": 0, "magnetic_order": "none"}, "notes_on_the_results": {"notes": ["The static permittivity is too unsure to count as a result. A vibration at Γ is imaginary, at 95i cm⁻¹, so in r²SCAN the crystal would distort, unless zero-point motion or heat holds it. The ions' response holds only at a minimum. Moving the atoms along the vibration at 95i cm⁻¹ would lower the space group to I4/m, R-3 or C2/m, or further, depending on how its components are combined. As calculated, the static permittivity would be 30.7.", "The lowest optical vibration's kinetic energy is 100% O, and the highest one's 100% O.", "The structure's symmetry forbids piezoelectricity."], "on_the_method": {"known_error": "In our tests against measurements, in r²SCAN, electronic permittivities under 5, in transition metals' compounds, were typically 10% off (4 crystals)."}}, "run_times": {"this_property": ["r²SCAN DFPT Γ-point phonons, permittivity and Born charges with their ground state (10 atoms, 4×4×4 k-mesh, further k-points of its own for the field's response): 44 s on 4 vCPUs (Intel Xeon)."]}}